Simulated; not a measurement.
{"formula": "Li3Mn2TiS6", "space_group": "C2/m", "property": "altermagnetism and spin splitting", "method": {"name": "r²SCAN", "program": "dft", "known_error": "Its classing of a given order agreed with a second analysis for all 137 antiferromagnets in our tests, so it is as sure as the calculated order and structure."}, "notes": ["In the calculated order, spins are opposed in half of the Mn–Mn pairs at 3.48 Å and in all at 3.50 Å. The real crystal's pattern can be another.", "The remaining notes are on the crystal's structure and ground state.", "Without a U, r²SCAN can turn an insulating sulfide or selenide with moments into a metal, as r²SCAN did GaV₄S₈ in our tests, though most such metals had no gap in HSE06 either.", "r²SCAN can give a metal moments that are too large, or that the real one lacks, and can choose the wrong order."], "caution": "The crystal's structure or ground state is in some doubt; see the notes after the results.", "structure": {"cell": {"a": 16.05, "b": 3.499, "c": 7.275, "beta": 103.93}, "sites": [["Li", "2a", 0, 0, 0], ["Li", "4i", 0.3313, 0, 0.6657], ["Mn", "4i", 0.3303, 0, 0.1573], ["Ti", "2c", 0, 0, 0.5], ["S", "4i", 0.1588, 0, 0.5982], ["S", "4i", 0.1653, 0, 0.0698], ["S", "4i", 0.4974, 0, 0.7308]], "relaxed_in": "r²SCAN", "starting_structure": "a calculated one, made by putting other elements into a structure from the Materials Project or the Crystallography Open Database and relaxing it with the learned potential PET-OMat"}, "values": {"is_altermagnet": false, "largest_spin_moment_within_a_sphere_μB": 3.91}, "ground_state": {"method": "r²SCAN", "program": "dft", "energy_above_hull_meV_per_atom": 23, "magnetic_order": "antiferromagnetic"}, "notes_on_the_results": {"notes": ["It isn't an altermagnet, since a translation takes one spin's atoms to the other's, which makes the two spins' bands the same at every k-point. None of the orders that were searched is one.", "The remaining notes are on the crystal's structure and ground state.", "In its magnetic order, a distortion strains the crystal by up to 0.4% and shifts atoms by up to 0.02 Å, which is averaged out in the structure that is given."]}}